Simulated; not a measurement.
{"formula": "Mg5In2", "space_group": "Ibam", "property": "vacancy", "of": {"defect": "Mg vacancy", "site": ["Mg", "4a", 0, 0, 0.25], "charge": 0}, "method": {"name": "r²SCAN supercell, relaxed in a fixed cell", "program": "dft", "known_error": "In 25 pure metals the vacancy's energy was 0.3 eV from the measured one on average and up to 1.1 eV off; no alloy or metallic compound was checked, and of magnetic compounds only two oxides, whose O vacancies were 0.3 and 0.9 eV too high."}, "notes": ["It is in a supercell of 56 atoms that repeats every 9.6 Å.", "Its cell was run without spin, so no moment was looked for.", "In the compound the chemical potential of Mg is at most its element's, and wherever it is lower, the vacancy costs less by as much.", "An element's sites are numbered in the order in which the structure lists them."], "values": {"formation_energy_with_its_atom_put_in_its_element_eV": 0.68, "the_same_with_no_atom_moved_eV": 0.78, "element_as": "hcp Mg (space group P6_3/mmc)", "change_of_net_moment_muB": null}, "structure": {"cell": {"a": 7.311, "b": 14.091, "c": 6.216}, "sites": [["Mg", "4a", 0, 0, 0.25], ["Mg", "8g", 0, 0.2327, 0.25], ["Mg", "8j", 0.1642, 0.4115, 0], ["In", "8j", 0.2326, 0.622, 0]], "relaxed_in": "r²SCAN", "starting_structure": "a calculated one from the Materials Project"}, "ground_state": {"method": "r²SCAN", "program": "dft", "energy_above_hull_meV_per_atom": 0, "magnetic_order": "none"}, "notes_on_the_results": {"notes": ["Of the sites that DFT relaxed, the cheapest is Mg1.", "Relaxing moves the nearest atoms: 4 In by under 0.01 Å; 8 Mg by 0.09 Å inwards on average.", "A learned potential (PET-OMat) gave DFT its first guesses, and found no other low minimum by pushing the atoms around this vacancy. Also relaxed: Mg3, 0.07 eV higher (its largest move is In's 0.16 Å); Mg2, 0.15 eV higher (its largest move is Mg's 0.20 Å)."]}, "run_times": {"this_property": ["The learned potential PET-OMat, relaxations of a supercell with a vacancy (55 atoms, 3 defect positions): 41 s on 16 vCPUs (Intel Xeon).", "r²SCAN relaxation in a fixed cell, 4 runs (16 k-points): from 29 s to 40 s (both of those: 55 atoms, 3 steps) on 16 vCPUs (AMD EPYC), summing to 2.2 min.", "r²SCAN single point, 7 runs: from 12 s (14 atoms, 432 k-points) to 1.8 min (55 atoms, 108 k-points) on 16 vCPUs (AMD EPYC), summing to 5.7 min.", "r²SCAN single point (14 atoms, 64 k-points): 10 s on 4 vCPUs (AMD EPYC).", "Together these used 2.3 vCPU-hours.", "Its runs, timed or not, include those on the perfect crystal, but not any shared ones behind its element's energy."]}}